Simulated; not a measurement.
{"material": "amorphous SiO₂/largely crystalline HfO₂ with an oxide layer of 75% Sc and 25% Ga", "family": "dipole layers between amorphous silica and largely crystalline hafnia", "design": {"dopant": "Ga", "codopant": "Sc", "share": 75}, "added_cations_1e14_per_cm2": {"Ga": 1.81, "Sc": 5.44}, "method": "Learned potentials made this structure. NEP89 quenched the two films, and PET-MAD relaxed them, and then, with every mass set to 25 u, melted the middle of the stack at 5000 K, held it at 3200 K for 4.5 ps, cooled it to 1400 K in 9 ps and then to 100 K, and relaxed it. r²SCAN at 500 eV (PAW, Γ point, dipole correction) then relaxed it for up to 12 steps, towards 0.12 eV/Å. Atoms tagged 0 stayed where the potentials put them, and those tagged 2 moved as one body. The undoped stacks' and crystalline oxides' values were calculated beforehand in the DFT code, with the same PAW files. A threshold shift is the vacuum step of a blank, which is the same stack with a layer of HfO₂, less this stack's.", "check_against_measurements": "This method missed its check: for six elements, differences between mean shifts were 0.32 V off, where 0.25 was allowed and predicting no change gives 0.44. That supports a large change's direction, and not its size. The other quantities are unchecked. No measured shift was compared for Ga. Measured with Sc alone, in other stacks: −0.05 V for a whole film of its oxide, with fixed charge taken out (Adachi et al., ECS Transactions 11(4), 157, 2007).", "limits": "There is no silicon channel, gate metal or fixed charge, and the layer was put at the interface by hand. The potentials have no explicit long-range electrostatics. PET-MAD's energies favour large dipoles more than r²SCAN's do, so it probably exaggerates differences between layers. The slab's free faces can set its gap. The melt's height is fixed by an assumed volume for each oxide, which the added thickness mostly repeats.", "note": "This is one small glass. Its step scatters from glass to glass by 0.6 to 1.2 V, depending on the layer, so only the mean of many is a prediction. A state's shares are as the DFT code divides it among the atoms, and another division would give other shares.", "zero_of_the_shifts": "The blank only adds HfO₂ to HfO₂, which should shift nothing, yet its vacuum step lies 0.26 ± 0.05 V from that of the stack with no layer, for an unknown cause. So the zero of these shifts is unsure by about that much, and those from the blank were mostly more negative than the measured ones. This layer's mean shift is negative from the blank and positive from the stack with no layer, so the calculation doesn't show which way it moves a threshold.", "threshold_shift_of_all_cells_V": {"mean": -0.206, "standard_error": 0.065, "cells": 125, "mean_from_the_stack_with_no_layer": 0.062}, "r2SCAN": {"vacuum_step_hafnia_less_silica_eV": -0.61, "slab_gap_eV": 4.341, "highest_filled_state_shares": {"Si": 0.0, "O": 0.96, "Hf": 0.04, "Ga": 0.0, "Sc": 0.0}, "lowest_empty_state_shares": {"Si": 0.1, "O": 0.53, "Hf": 0.15, "Ga": 0.06, "Sc": 0.16}, "threshold_shift_V": -0.657, "largest_force_left_eV_per_angstrom": 0.1, "dopants": {"Ga": {"effective_coordination_number": 4.34, "oxygen_bond_angstrom": 1.9, "share_of_its_oxygens_on_Si": 0.22, "share_of_its_oxygens_on_Hf": 0.67}, "Sc": {"effective_coordination_number": 4.77, "oxygen_bond_angstrom": 2.066, "share_of_its_oxygens_on_Si": 0.32, "share_of_its_oxygens_on_Hf": 0.76}}, "Si_O_Si_bridges": 42, "oxygens_on_one_Si": 12, "O_O_bonds": 0}, "structure_from_the_learned_potentials": {"cell_angstrom": [10.5, 10.5, 29.0], "elements": "Si O Si O O O O O O Si O O Si O O O Si O O O Si O O O Si O O O O O Si O Si Si Si Si Si Si O O O O O Si Si O O O Si O O Si O Si Si O O Si O Si O O O O Si O O O O O Si O O O O Hf O O O O Hf O O Hf O Hf Hf O O O O O Hf O Hf O Hf O Hf Hf Hf O Hf O Hf O Hf O Hf O O Hf O O Hf O Hf O O O O O O Hf Hf Hf Hf O O O O Hf O O O O O O O O O Hf O O O Ga O Sc Sc O Sc O O Sc Ga O Sc O O Sc O O O O", "tags": "11010110011110111000000011111010111100011100100100101001100110111001000112222112122212121111211211121212221122211211221112111221122222221111221211111111111111111111", "positions_angstrom": [[9.309, 4.254, 15.768], [8.098, 0.718, 12.694], [9.562, 9.841, 6.626], [7.197, 9.693, 15.302], [8.583, 8.67, 6.018], [9.491, 5.451, 14.715], [1.18, 1.219, 12.002], [3.155, 3.699, 8.181], [9.185, 4.072, 5.921], [2.711, 5.52, 11.329], [1.725, 0.072, 9.817], [0.069, 10.347, 13.848], [8.009, 7.977, 9.793], [2.905, 9.26, 7.914], [3.412, 8.726, 10.53], [5.446, 3.376, 9.912], [2.271, 9.105, 9.434], [1.441, 1.63, 7.616], [7.373, 2.01, 6.1], [2.531, 6.176, 7.631], [7.741, 3.559, 6.552], [5.068, 5.57, 7.91], [2.299, 7.861, 5.69], [6.284, 1.317, 8.372], [1.516, 0.275, 13.278], [1.36, 2.75, 9.902], [9.221, 6.838, 9.952], [3.553, 1.708, 10.858], [6.089, 10.344, 11.326], [8.574, 0.166, 7.643], [6.152, 8.796, 11.787], [7.752, 3.458, 8.208], [3.318, 8.355, 12.108], [6.761, 2.62, 9.235], [4.552, 2.936, 11.242], [6.89, 1.224, 11.757], [7.122, 0.737, 7.116], [2.515, 6.272, 6.013], [0.587, 4.054, 7.636], [2.389, 9.434, 12.905], [5.679, 2.277, 12.258], [3.501, 5.808, 9.959], [2.121, 0.061, 5.712], [1.067, 1.28, 6.048], [7.516, 8.3, 14.624], [4.037, 5.784, 5.536], [10.129, 0.573, 5.713], [1.1, 8.002, 9.711], [3.575, 5.255, 8.465], [0.416, 9.106, 7.138], [3.526, 4.141, 11.803], [7.108, 8.424, 6.717], [6.86, 6.97, 15.148], [5.492, 5.781, 6.35], [1.964, 9.177, 6.587], [8.697, 9.245, 10.583], [4.834, 8.414, 12.621], [1.657, 3.068, 8.353], [7.347, 8.009, 8.276], [1.976, 1.435, 10.623], [10.455, 7.744, 12.16], [6.373, 9.893, 6.557], [0.987, 7.249, 16.004], [1.082, 5.639, 10.984], [0.196, 7.042, 10.685], [0.985, 2.749, 5.338], [1.237, 5.369, 5.465], [7.573, 2.021, 10.502], [6.233, 7.219, 6.084], [6.572, 4.59, 6.024], [0.334, 4.105, 6.036], [6.61, 7.738, 10.649], [7.305, 8.581, 12.95], [2.437, 8.136, 21.841], [0.674, 3.203, 23.656], [4.186, 7.022, 22.128], [5.931, 5.616, 21.642], [7.624, 6.732, 20.071], [4.211, 1.438, 20.04], [7.69, 0.396, 23.593], [5.98, 0.009, 19.602], [4.182, 3.207, 23.654], [0.68, 0.394, 23.599], [4.179, 1.771, 22.13], [0.656, 6.828, 19.92], [0.686, 7.02, 22.134], [9.452, 5.592, 19.5], [7.677, 3.205, 23.652], [4.148, 4.183, 19.809], [9.424, 1.913, 18.075], [0.65, 1.539, 19.963], [9.743, 2.854, 14.973], [9.428, 4.355, 23.229], [9.225, 7.155, 18.108], [5.871, 5.39, 19.564], [2.424, 0.359, 21.644], [9.465, 0.261, 19.442], [2.404, 6.901, 18.108], [4.173, 2.704, 18.34], [2.428, 4.354, 23.229], [2.427, 10.496, 19.58], [5.929, 2.887, 21.834], [9.171, 9.495, 12.556], [4.178, 5.646, 23.596], [0.676, 1.769, 22.127], [4.192, 8.454, 23.656], [0.6, 8.148, 18.033], [0.639, 9.467, 19.675], [5.931, 4.356, 23.223], [7.685, 8.455, 23.654], [5.936, 8.139, 21.833], [4.168, 8.236, 17.578], [0.626, 4.321, 19.637], [9.429, 5.615, 21.648], [2.487, 5.475, 19.56], [5.892, 1.439, 18.194], [9.439, 9.607, 23.225], [9.439, 8.137, 21.841], [7.782, 4.223, 16.36], [2.476, 1.514, 18.244], [6.124, 9.245, 17.857], [0.69, 8.452, 23.662], [0.919, 1.682, 16.405], [0.786, 2.828, 18.256], [7.487, 2.755, 17.995], [7.681, 1.771, 22.123], [5.938, 9.604, 23.224], [7.858, 4.318, 19.308], [4.162, 9.42, 19.428], [5.933, 0.362, 21.642], [7.677, 5.648, 23.601], [7.685, 7.022, 22.128], [4.182, 0.396, 23.598], [2.427, 2.883, 21.844], [9.434, 0.362, 21.638], [2.422, 5.611, 21.646], [9.809, 9.843, 17.506], [7.681, 1.504, 19.939], [4.246, 6.681, 19.98], [6.164, 6.728, 17.996], [0.68, 5.644, 23.606], [2.437, 9.605, 23.23], [5.714, 4.055, 17.834], [9.428, 2.889, 21.836], [10.261, 4.368, 17.133], [1.162, 2.812, 14.92], [1.86, 4.452, 14.83], [2.336, 5.674, 16.32], [0.088, 6.916, 14.276], [2.862, 6.796, 12.36], [5.913, 0.304, 16.347], [4.195, 6.46, 16.285], [7.613, 1.506, 16.361], [2.777, 0.565, 16.306], [7.55, 7.973, 18.567], [9.14, 8.289, 14.388], [9.439, 0.834, 16.099], [4.272, 1.801, 16.385], [2.274, 9.429, 17.674], [6.085, 5.626, 16.328], [2.257, 1.262, 14.32], [4.234, 9.571, 16.097], [7.84, 9.474, 19.652], [2.533, 4.119, 17.816]]}, "structure_after_r2SCAN": {"cell_angstrom": [10.5, 10.5, 29.0], "elements": "Si O Si O O O O O O Si O O Si O O O Si O O O Si O O O Si O O O O O Si O Si Si Si Si Si Si O O O O O Si Si O O O Si O O Si O Si Si O O Si O Si O O O O Si O O O O O Si O O O O Hf O O O O Hf O O Hf O Hf Hf O O O O O Hf O Hf O Hf O Hf Hf Hf O Hf O Hf O Hf O Hf O O Hf O O Hf O Hf O O O O O O Hf Hf Hf Hf O O O O Hf O O O O O O O O O Hf O O O Ga O Sc Sc O Sc O O Sc Ga O Sc O O Sc O O O O", "tags": "11010110011110111000000011111010111100011100100100101001100110111001000112222112122212121111211211121212221122211211221112111221122222221111221211111111111111111111", "positions_angstrom": [[9.616, 4.228, 15.779], [8.156, 0.704, 12.672], [9.562, 9.841, 6.626], [7.238, 9.543, 15.205], [8.583, 8.67, 6.018], [9.799, 5.424, 14.724], [1.252, 1.174, 12.012], [3.155, 3.699, 8.181], [9.185, 4.072, 5.921], [2.741, 5.483, 11.327], [1.728, 0.044, 9.815], [0.175, 10.339, 13.883], [8.046, 7.958, 9.783], [2.905, 9.26, 7.914], [3.437, 8.695, 10.52], [5.467, 3.361, 9.907], [2.293, 9.083, 9.432], [1.441, 1.63, 7.616], [7.373, 2.01, 6.1], [2.531, 6.176, 7.631], [7.741, 3.559, 6.552], [5.068, 5.57, 7.91], [2.299, 7.861, 5.69], [6.284, 1.317, 8.372], [1.625, 0.233, 13.282], [1.374, 2.728, 9.903], [9.262, 6.821, 9.936], [3.587, 1.678, 10.813], [6.153, 10.302, 11.321], [8.574, 0.166, 7.643], [6.23, 8.751, 11.771], [7.752, 3.458, 8.208], [3.387, 8.309, 12.096], [6.776, 2.61, 9.234], [4.582, 2.899, 11.227], [6.937, 1.194, 11.739], [7.122, 0.737, 7.116], [2.515, 6.272, 6.013], [0.587, 4.054, 7.636], [2.45, 9.363, 12.909], [5.709, 2.232, 12.233], [3.524, 5.792, 9.96], [2.121, 0.061, 5.712], [1.067, 1.28, 6.048], [7.638, 8.175, 14.548], [4.037, 5.784, 5.536], [10.129, 0.573, 5.713], [1.135, 7.963, 9.656], [3.575, 5.255, 8.465], [0.416, 9.106, 7.138], [3.55, 4.099, 11.784], [7.108, 8.424, 6.717], [7.062, 6.787, 15.003], [5.492, 5.781, 6.35], [1.964, 9.177, 6.587], [8.728, 9.228, 10.573], [4.907, 8.373, 12.6], [1.657, 3.068, 8.353], [7.347, 8.009, 8.276], [2.005, 1.409, 10.612], [10.549, 7.774, 12.112], [6.373, 9.893, 6.557], [1.264, 7.225, 15.96], [1.118, 5.623, 10.975], [0.241, 7.028, 10.662], [0.985, 2.749, 5.338], [1.237, 5.369, 5.465], [7.602, 1.998, 10.48], [6.233, 7.219, 6.084], [6.572, 4.59, 6.024], [0.334, 4.105, 6.036], [6.65, 7.693, 10.626], [7.424, 8.505, 12.882], [2.746, 8.024, 21.809], [0.984, 3.091, 23.624], [4.495, 6.91, 22.096], [6.241, 5.504, 21.61], [7.928, 6.637, 20.038], [4.506, 1.341, 20.01], [8.0, 0.284, 23.561], [6.275, -0.098, 19.576], [4.491, 3.095, 23.623], [0.99, 0.282, 23.567], [4.489, 1.66, 22.098], [0.952, 6.732, 19.885], [0.995, 6.908, 22.103], [9.758, 5.49, 19.461], [7.987, 3.094, 23.62], [4.452, 4.086, 19.782], [9.728, 1.857, 18.034], [0.958, 1.443, 19.927], [10.046, 2.828, 14.99], [9.738, 4.243, 23.198], [9.525, 7.08, 18.078], [6.182, 5.286, 19.526], [2.734, 0.247, 21.613], [9.764, 0.174, 19.413], [2.673, 6.818, 18.086], [4.467, 2.606, 18.318], [2.737, 4.242, 23.198], [2.711, 10.41, 19.556], [6.239, 2.775, 21.803], [9.252, 9.497, 12.544], [4.488, 5.534, 23.564], [0.985, 1.657, 22.096], [4.502, 8.343, 23.624], [0.895, 8.064, 18.043], [0.92, 9.374, 19.678], [6.24, 4.244, 23.192], [7.995, 8.343, 23.622], [6.246, 8.027, 21.801], [4.448, 8.132, 17.584], [0.933, 4.226, 19.634], [9.738, 5.503, 21.617], [2.793, 5.374, 19.527], [6.175, 1.339, 18.175], [9.748, 9.496, 23.194], [9.749, 8.025, 21.809], [8.092, 4.141, 16.356], [2.773, 1.425, 18.216], [6.41, 9.127, 17.856], [1.0, 8.34, 23.63], [1.225, 1.635, 16.393], [1.093, 2.755, 18.246], [7.778, 2.647, 17.965], [7.991, 1.659, 22.092], [6.248, 9.492, 23.193], [8.161, 4.224, 19.272], [4.45, 9.335, 19.408], [6.243, 0.251, 21.61], [7.986, 5.536, 23.57], [7.995, 6.91, 22.097], [4.492, 0.284, 23.566], [2.736, 2.771, 21.812], [9.744, 0.25, 21.606], [2.732, 5.499, 21.614], [10.124, 9.795, 17.489], [7.983, 1.409, 19.896], [4.562, 6.593, 19.913], [6.503, 6.601, 17.945], [0.989, 5.532, 23.575], [2.747, 9.493, 23.198], [6.008, 3.944, 17.8], [9.738, 2.778, 21.804], [10.572, 4.346, 17.14], [1.444, 2.762, 14.907], [2.194, 4.365, 14.811], [2.596, 5.616, 16.291], [0.287, 6.964, 14.282], [2.921, 6.755, 12.359], [6.156, 0.221, 16.336], [4.471, 6.366, 16.301], [7.904, 1.378, 16.337], [3.042, 0.47, 16.291], [7.848, 7.875, 18.536], [9.264, 8.258, 14.344], [9.766, 0.801, 16.104], [4.548, 1.699, 16.352], [2.546, 9.347, 17.678], [6.344, 5.498, 16.292], [2.466, 1.181, 14.277], [4.484, 9.473, 16.119], [8.148, 9.381, 19.62], [2.826, 4.041, 17.793]]}, "run_times": ["melt and quench of 2 cells with the learned potential PET-MAD, 64 runs (164 atoms): 4,152 to 5,146 s each on 4 vCPUs (AMD EPYC).", "r²SCAN relaxation, 127 runs (164 atoms): 97 to 1,127 s each on 16 vCPUs (AMD EPYC, Intel Xeon).", "HSE06 single point, 4 runs (164 atoms): 407 to 981 s each on 16 vCPUs (AMD EPYC, Intel Xeon)."]}